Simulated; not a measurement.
{"formula": "K2Li2PaS4", "space_group": "C2/m", "property": "relaxed structure and formation energy", "method": {"name": "r²SCAN", "program": "dft", "known_error": "On compounds of Pa to Cm in our tests, with or without rVV10, it missed over 50 measured formation enthalpies by 0.07 to 0.08 eV per atom and 147 volumes by 2.2% on average. Its competing phases and elements may have used any of our builds. Put on one zero, their energies agreed within 0.13 meV per atom in nine of ten, but about one magnetic run in fifty ended in another state."}, "notes": ["A learned potential took the relaxation's first steps, and DFT finished it. No distortion of lower symmetry was looked for, except any that an order of spins or orbitals brings, so the crystal may be unstable against one.", "The values with spin–orbit coupling rest on a further run, with no atom moved and the spins started along c. All the others leave it out. With Pa to Cm we haven't tested the coupling's effect on the formation energy against measurement, and it can differ much between functionals and between programs.", "The hull is built from a list of measured and predicted phases of these elements, in the same method. Most of those were relaxed by a learned potential and then loosely by DFT, which in a few left the potential's cell as it was.", "In our tests the cohesive energies of Th to Cm missed by up to 1 eV per atom.", "A label such as S1 counts that element's sites, in the structure's order.", "The formation energy is relative to bcc K, bcc Li, tetragonal Pa and orthorhombic S₈.", "Our list of phases has no other structure of this formula, so none was compared.", "Few compounds of Pa have been made, so a missing competing phase is likelier than usual.", "A partly filled 5f shell has several states in r²SCAN, and a calculation can end in one that is up to 0.1 eV per atom above the lowest, with another gap and another ranking of the magnetic orders.", "The moments on protactinium are the spins alone, without the orbital moment, which opposes the spin and is usually as large or larger. The real moments on protactinium, and their order, may be quite different, or they may vanish.", "Protactinium has no stable isotope, so this crystal is radioactive.", "Its gap is called direct or indirect in the zone of the magnetic cell, which is twice as large as the crystal's primitive cell and folds its bands. r²SCAN puts the filled 5f levels of protactinium too high and the empty ones too low, so the real gap may be much wider than r²SCAN's.", "With spin–orbit coupling a gap in r²SCAN is usually too narrow, so it needn't be nearer the real one than the gap without.", "r²SCAN can choose the wrong magnetic order, or give one to a crystal that really has none."], "structure": {"cell": {"a": 14.845, "b": 4.113, "c": 7.49, "beta": 110.55}, "sites": [["K", "4i", 0.1391, 0, 0.5638], ["Li", "4i", 0.3168, 0, 0.0108], ["Pa", "2a", 0, 0, 0], ["S", "4i", 0.1965, 0, 0.1688], ["S", "4i", 0.4824, 0, 0.2332]], "relaxed_in": "r²SCAN", "before_relaxation": {"source": "a calculated one from the Alexandria database", "space_group": "C2/m", "cell": {"a": 14.883, "b": 4.093, "c": 7.558, "beta": 110.45}, "sites": [["K", "4i", 0.1386, 0, 0.5633], ["Li", "4i", 0.3174, 0, 0.0122], ["Pa", "2a", 0, 0, 0], ["S", "4i", 0.1955, 0, 0.168], ["S", "4i", 0.4828, 0, 0.2314]]}}, "values": {"formation_energy_eV_per_atom": -1.705, "energy_above_hull_meV_per_atom": 9, "cohesive_energy_eV_per_atom": 4.27, "band_gap_eV": 0.83, "gap_is_direct": true, "least_direct_gap_eV": 0.83, "density_g_per_cm3": 3.5, "volume_Å3_per_atom": 23.79, "magnetic_order": "antiferromagnetic", "kind_of_order_is_decided_in_this_method": true, "net_moment_μB_per_formula_unit": 0.0, "formation_energy_with_spin_orbit_eV_per_atom": -1.704, "band_gap_with_spin_orbit_eV": 0.7, "dimensions_of_bonding": 3, "is_polar": false, "nearest_neighbours_Å": {"Li–S": 2.43, "Pa–S": 2.74, "K–S": 3.28}, "neighbours": {"K": "7 S (2 at 3.28, 1 at 3.35 and 4 at 3.42 Å)", "Li": "4 S (2 at 2.43, 1 at 2.44 and 1 at 2.46 Å) [LiS₄ tetrahedron, angles 104 to 116°]", "Pa": "6 S (2 at 2.74 and 4 at 2.77 Å) [PaS₆ octahedron, angles 84 to 96°]", "S1": "3 Li (2 at 2.43 and 1 at 2.46 Å), 1 Pa at 2.74 Å and 3 K (2 at 3.28 and 1 at 3.35 Å)", "S2": "1 Li at 2.44 Å, 2 Pa at 2.77 Å and 4 K at 3.42 Å"}, "shortest_distances_of_other_pairs_Å": {"Li–Li": 2.82, "Li–Pa": 3.43, "K–Li": 3.46, "K–K": 3.9, "K–Pa": 4.0}, "lowest_mixture_of_other_formulas": [{"formula": "K2PaS3", "space_group": "C2/m", "share_of_atoms": 0.667, "formation_energy_eV_per_atom": -1.816, "structure_is_from": "Alexandria"}, {"formula": "Li2S", "space_group": "Fm-3m", "share_of_atoms": 0.333, "formation_energy_eV_per_atom": -1.511, "structure_is_from": "the Materials Project"}], "energy_above_that_mixture_meV_per_atom": 9}, "notes_on_the_results": {"notes": ["Through its 4 S, Li shares edges with 2 Li and 2 Pa, and corners with 2 Li (Li–S–Li 116°) and 1 Pa. Through its 6 S, Pa shares edges with 4 Li and 2 Pa, and corners with 2 Li. That count leaves out K."]}, "run_times": {"relaxation_and_ground_state": ["The learned potential PET-MAD, first guess at the structure, which DFT may not use (9 atoms): 10 s on 4 vCPUs (Intel Xeon).", "r²SCAN single point (9 atoms, 48 k-points, spin-polarised): 34 s on 4 vCPUs (Intel Xeon).", "r²SCAN single point, 8 runs (spin-polarised): from 11 s (9 atoms, 240 k-points, light settings) to 58 s (9 atoms, 432 k-points) on 16 vCPUs (Intel Xeon), summing to 3.5 min.", "r²SCAN relaxation (9 atoms, 200 k-points, spin-polarised, 7 steps): 3.3 min on 16 vCPUs (Intel Xeon).", "r²SCAN single point (9 atoms, 240 k-points, light settings): 11 s on 4 vCPUs (Intel Xeon).", "r²SCAN single point, 3 runs (18 atoms, 120 k-points, spin-polarised): from 18 s to 25 s (light settings) on 16 vCPUs (Intel Xeon), summing to 65 s.", "r²SCAN relaxation (18 atoms, 60 k-points, spin-polarised, 5 steps): 17 s on 16 vCPUs (Intel Xeon).", "r²SCAN single point with band energies, 4 runs (18 atoms, spin-polarised): from 10 s (36 k-points, bands at 16 k-points) to 1.7 min (120 k-points, bands at 198 k-points) on 16 vCPUs (Intel Xeon), summing to 3.8 min.", "r²SCAN+SOC single point with band energies, 2 runs (18 atoms, 36 k-points): 37 s (bands at 16 k-points) and 78 s (with a search for the band edges over many further k-points) on 16 vCPUs (Intel Xeon).", "Together these used 3.8 vCPU-hours."]}}